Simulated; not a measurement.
{"material": "amorphous Si₅₉Al₄₁ oxynitride with 22% N", "family": "silicate glasses and oxynitrides", "design": {"base": "Si", "second": "Al", "second_percent": 41, "third": null, "third_percent": 0, "fourth": null, "fourth_percent": 0, "nitrogen": 22}, "nominal_atomic_percent": {"Al": 15.67, "N": 13.59, "O": 48.2, "Si": 22.54}, "method": "One cell of this glass, which learned potentials quenched from the melt and DFT then relaxed. One cell's values scatter about the glass's. Springs kept the hot anions from pairing. So fast a quench leaves more disorder than a real glass has, and the composition may really crystallise or unmix. VASP then calculated the cells in r²SCAN+rVV10 at one k-point, without spin. A cell counts as relaxed if no force is over 0.15 eV/Å. A learned potential proposes how the ions follow a strain or a field, and directions in which it slides are pinned. That can leave one cell's modulus a fifth too high. The moduli are Voigt's averages, an upper bound. Neighbours are counted within 1.32 times the cation's usual distance to its three nearest anions, and their means are over the cations. The mean bond length averages each kind of bond's median. The formation energy is from the elements' crystals and molecules, whose runs had their own cutoff and k-meshes, with no correction. The electrons' responses are plain r²SCAN's. The spectrum is of independent electrons on a finer mesh, with the empty bands raised by HSE06's shift. Tauc's line is fitted where α is 30,000 to 200,000 per cm, and no gap is given where it ends well below the cells' lowest transitions. The index is at 633 nm, from ε∞ in a finite field, with that spectrum's dispersion.", "check_against_measurements": {"summary": "Against measurements on dense films and bulk glasses of oxides and oxynitrides, this method's mean error, and its root-mean-square error in a change, were: density 1% low and 5% (45 cases); Young's modulus 18% low and 21% (29 cases); index 1% high and 3% (34 cases); dielectric constant κ 3% low and 37% (76 cases); Tauc gap 13% low and 23% (31 cases, and 1 with no value). Over amorphous materials of all sorts, they were 1% high and 2% for 50 bond lengths, and 1% high and 13% for 53 coordination numbers. No formation energy or thermal conductivity was compared.", "properties": {"density": {"bar": "met", "least_change_taken_as_resolved": "12%"}, "Young's modulus": {"bar": "missed, with an error in a change of 21% (23% among films), against a bar of 11% and 64% for predicting no change", "least_change_taken_as_resolved": "26%"}, "refractive index": {"bar": "missed, with an error in a change of 4.1% among films, against a bar of 3.5% and 19% for predicting no change", "least_change_taken_as_resolved": "7%"}, "dielectric constant κ": {"bar": "missed, with an error in a change of 37% (45% among films), against a bar of 15% and 90% for predicting no change", "least_change_taken_as_resolved": "57%"}, "Tauc gap": {"bar": "missed, with an error in a change of 23%, against a bar of 9% and 39% for predicting no change", "least_change_taken_as_resolved": "26%"}, "mean bond length": {"bar": "missed, with an error in a change of 2.7% among films, against a bar of 2% and 22% for predicting no change", "least_change_taken_as_resolved": "4%"}, "mean coordination number": {"bar": "missed, with an error in a change of 13% (15% among films), against a bar of 10% and 69% for predicting no change", "least_change_taken_as_resolved": "17%"}}}, "atoms_in_the_cell": {"Al": 16, "N": 14, "O": 49, "Si": 23}, "density_g_per_cm3": 2.875, "youngs_modulus_gpa": 146.309, "mean_coordination": 4.205, "mean_bond_length_angstrom": 1.736, "formation_energy_ev_per_atom": -2.575, "static_dielectric_constant": 7.083, "refractive_index": 1.694, "tauc_gap_ev": 5.948, "bulk_modulus_gpa": 96.971, "shear_modulus_gpa": 58.592, "electronic_dielectric_constant": 2.823, "hse06_gap_between_levels_at_gamma_ev": 5.206, "failures": [], "structure_from_the_learned_potential": {"cubic_cell_side_angstrom": 10.585, "positions_angstrom": {"Al": [[5.635, 2.094, 0.157], [8.321, 4.21, 3.395], [0.946, 10.079, 2.829], [2.65, 5.775, 1.798], [0.356, 7.319, 7.929], [4.037, 2.205, 7.625], [6.15, 4.626, 1.067], [5.564, 9.949, 0.281], [3.651, 10.357, 3.43], [8.067, 8.023, 9.381], [6.979, 4.067, 8.493], [2.268, 4.925, 4.414], [3.805, 3.063, 2.643], [2.932, 0.906, 1.076], [2.218, 4.873, 8.965], [10.475, 6.964, 3.009]], "N": [[2.177, 5.097, 0.2], [2.577, 9.843, 1.91], [0.636, 1.933, 5.69], [7.159, 2.69, 7.208], [6.007, 5.396, 7.508], [3.573, 5.852, 5.756], [0.574, 4.746, 5.329], [9.12, 6.057, 4.01], [8.834, 9.397, 10.307], [8.778, 5.666, 6.787], [4.489, 8.211, 7.119], [9.553, 7.278, 1.492], [6.217, 10.537, 6.965], [0.156, 7.335, 6.095]], "O": [[5.319, 8.898, 1.632], [4.886, 10.12, 4.613], [0.448, 1.447, 2.89], [7.968, 0.892, 8.94], [1.376, 6.011, 3.079], [9.412, 1.422, 0.513], [7.201, 7.897, 7.736], [8.682, 2.707, 2.659], [3.577, 3.97, 7.839], [3.496, 8.58, 9.925], [2.705, 1.26, 8.068], [8.506, 4.618, 9.202], [1.419, 3.075, 9.444], [7.039, 7.272, 2.718], [2.038, 0.224, 4.195], [8.919, 0.874, 6.237], [9.541, 7.293, 8.876], [6.909, 7.129, 5.433], [0.632, 5.516, 8.322], [3.491, 4.79, 2.996], [6.013, 9.274, 9.303], [2.601, 8.417, 5.192], [2.408, 3.024, 4.058], [0.487, 9.896, 6.103], [3.431, 6.237, 8.482], [6.238, 3.727, 10.086], [4.438, 0.724, 0.229], [0.159, 0.873, 8.214], [5.334, 3.162, 1.651], [0.486, 8.559, 3.78], [6.817, 1.472, 4.809], [8.891, 3.265, 5.107], [6.851, 0.675, 0.554], [4.645, 7.524, 3.895], [3.928, 1.311, 2.725], [1.802, 8.245, 8.029], [7.831, 5.048, 1.661], [10.179, 9.891, 1.826], [2.647, 2.685, 1.236], [5.376, 1.77, 8.805], [3.257, 7.416, 1.654], [1.619, 0.709, 10.455], [5.223, 6.043, 1.477], [0.164, 3.475, 1.269], [10.048, 3.455, 7.472], [4.499, 1.813, 6.012], [1.023, 8.314, 0.272], [6.825, 4.881, 4.049], [7.268, 7.012, 10.576]], "Si": [[7.916, 2.115, 5.821], [10.415, 3.392, 5.903], [10.04, 8.736, 0.729], [3.302, 7.924, 8.41], [9.96, 5.978, 5.536], [6.732, 1.254, 7.997], [1.543, 3.586, 0.458], [0.987, 8.556, 5.366], [8.351, 0.405, 10.433], [5.546, 0.678, 5.514], [1.457, 1.392, 9.033], [9.913, 2.197, 1.823], [1.459, 1.746, 4.254], [3.927, 7.503, 5.409], [9.629, 4.912, 8.128], [4.31, 5.376, 7.23], [5.9, 9.035, 7.693], [5.002, 7.444, 2.264], [10.479, 0.692, 6.629], [8.0, 6.68, 1.369], [7.223, 6.424, 6.879], [7.373, 6.396, 4.079], [2.55, 8.606, 0.723]]}}, "structure_relaxed_by_dft": {"cubic_cell_side_angstrom": 10.593, "positions_angstrom": {"Al": [[5.635, 2.095, 0.159], [8.332, 4.207, 3.413], [0.95, 10.081, 2.837], [2.655, 5.782, 1.803], [0.351, 7.329, 7.938], [4.038, 2.211, 7.628], [6.151, 4.618, 1.074], [5.575, 9.961, 0.283], [3.654, 10.356, 3.438], [8.061, 8.052, 9.387], [6.972, 4.066, 8.503], [2.273, 4.933, 4.414], [3.808, 3.062, 2.653], [2.938, 0.91, 1.087], [2.215, 4.877, 8.97], [10.483, 6.969, 3.005]], "N": [[2.181, 5.103, 0.199], [2.584, 9.844, 1.916], [0.646, 1.926, 5.699], [7.158, 2.693, 7.215], [6.01, 5.406, 7.517], [3.575, 5.857, 5.76], [0.576, 4.746, 5.321], [9.127, 6.056, 4.01], [8.835, 9.417, 10.325], [8.788, 5.674, 6.795], [4.492, 8.218, 7.124], [9.557, 7.283, 1.487], [6.221, 10.548, 6.972], [0.161, 7.334, 6.1]], "O": [[5.338, 8.905, 1.629], [4.898, 10.126, 4.611], [0.456, 1.444, 2.891], [7.971, 0.907, 8.952], [1.38, 6.024, 3.08], [9.429, 1.432, 0.51], [7.198, 7.905, 7.74], [8.696, 2.71, 2.668], [3.573, 3.974, 7.846], [3.499, 8.591, 9.932], [2.706, 1.265, 8.079], [8.507, 4.62, 9.204], [1.413, 3.073, 9.457], [7.045, 7.274, 2.716], [2.04, 0.215, 4.201], [8.928, 0.885, 6.246], [9.544, 7.343, 8.877], [6.918, 7.131, 5.433], [0.622, 5.523, 8.333], [3.496, 4.792, 2.995], [6.034, 9.289, 9.314], [2.602, 8.423, 5.188], [2.411, 3.027, 4.063], [0.479, 9.895, 6.114], [3.434, 6.245, 8.489], [6.236, 3.731, 10.1], [4.444, 0.722, 0.238], [0.159, 0.866, 8.227], [5.334, 3.155, 1.658], [0.483, 8.562, 3.78], [6.823, 1.479, 4.814], [8.903, 3.275, 5.116], [6.856, 0.684, 0.556], [4.646, 7.532, 3.889], [3.912, 1.308, 2.734], [1.804, 8.248, 8.033], [7.83, 5.047, 1.661], [10.202, 9.898, 1.824], [2.652, 2.689, 1.237], [5.371, 1.781, 8.813], [3.272, 7.42, 1.645], [1.63, 0.704, 10.472], [5.232, 6.041, 1.475], [0.173, 3.481, 1.286], [10.067, 3.448, 7.475], [4.497, 1.81, 6.014], [1.027, 8.318, 0.276], [6.831, 4.878, 4.057], [7.273, 7.028, 10.576]], "Si": [[7.921, 2.125, 5.829], [10.438, 3.389, 5.904], [10.045, 8.743, 0.726], [3.307, 7.936, 8.413], [9.97, 5.98, 5.54], [6.732, 1.259, 8.008], [1.547, 3.595, 0.46], [0.985, 8.559, 5.37], [8.358, 0.417, 10.444], [5.551, 0.68, 5.517], [1.458, 1.391, 9.049], [9.927, 2.199, 1.828], [1.467, 1.742, 4.26], [3.931, 7.506, 5.409], [9.635, 4.899, 8.13], [4.312, 5.383, 7.236], [5.901, 9.047, 7.701], [5.013, 7.449, 2.258], [10.491, 0.69, 6.636], [8.004, 6.681, 1.357], [7.23, 6.428, 6.885], [7.381, 6.397, 4.077], [2.554, 8.614, 0.724]]}}, "run_times": ["melt and quench on the learned potential PET-MAD-S 1.6 (with VASP's single points, to correct its pressure), 6 runs (97 to 102 atoms): 5,448 to 7,006 s each on 4 vCPUs (AMD EPYC).", "r²SCAN+rVV10 relaxation in VASP, 6 runs (97 to 102 atoms): 291 to 420 s each on 16 vCPUs (AMD EPYC).", "r²SCAN response to a field in VASP, 4 runs (97 to 102 atoms): 725 to 1,833 s each on 16 vCPUs (AMD EPYC, Intel Xeon).", "r²SCAN+rVV10 force constants in VASP, 4 runs (97 to 102 atoms): 434 to 690 s each on 16 vCPUs (AMD EPYC).", "r²SCAN+rVV10 elastic constants in VASP, 6 runs (97 to 102 atoms): 535 to 1,086 s each on 16 vCPUs (AMD EPYC, Intel Xeon).", "HSE06 levels in VASP, 4 runs (97 to 102 atoms): 90 to 132 s each on 16 vCPUs (AMD EPYC).", "r²SCAN optical spectrum in VASP, 4 runs (97 to 102 atoms): 404 to 678 s each on 16 vCPUs (AMD EPYC)."]}